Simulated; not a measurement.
{"formula": "BaMgF4", "space_group": "Cmc2_1", "property": "orbital make-up of the electronic states", "method": {"name": "r²SCAN, with Löwdin's projections of the states", "program": "our DFT code", "known_error": "In our tests on 61 crystals, our DFT code and VASP agreed within 0.05 eV on a centre and 1 point on a share nine times in ten, but another choice of orbitals often changes a share by 10 to 60% of itself, and typically moves a centre by 0.1 eV, or by 0.3 for an early metal's d and 0.7 for a metal's p."}, "notes": ["Our DFT code projects the states on free atoms' orbitals, made orthogonal by Löwdin's method, and our own script averages over energy, so counts and shares are approximate.", "A shell's centre is the mean energy of the middle 80% of its filled states, over all its element's atoms, and its marks are the means around their 10% and 90% points. Its count includes its share of the bonds, so a formally empty shell has one too.", "What a shell has below the lowest energy that is counted, as in the 2s bands of N, O and F, is left out, so its count can be short.", "Energies are from the valence-band top, and states are counted down to −12 eV, or −17 for Ba 5p. A shell may have gaps between its marks, so its centre is a mean and needn't be a level. Weight in a distant band can pull a mark far out, and the centre too.", "The shares of the highest filled and the lowest empty state are means over any states that are degenerate with them. Those within 0.3 eV can differ, since a flatter band nearby can outweigh that state.", "The empty d shell of Ba is projected on for the shares, and not for the counts.", "The d shell of Ba is wide enough to take in part of the neighbours' states, so its weight in the filled states can be too high.", "These states are calculated without spin–orbit coupling, which would split Ba 5p.", "The remaining notes are on the crystal's structure and ground state.", "The gap of a halide in r²SCAN is typically 25 to 35% too narrow, by our tests."], "caution": "Some of these results are doubtful; see the notes after them.", "structure": {"cell": {"a": 4.126, "b": 14.478, "c": 5.817}, "sites": [["Ba", "4a", 0, 0.1479, 0], ["Mg", "4a", 0, 0.4141, 0.0365], ["F", "4a", 0, 0.079, 0.5452], ["F", "4a", 0, 0.3039, 0.2337], ["F", "4a", 0, 0.333, 0.7719], ["F", "4a", 0, 0.4754, 0.3462]], "relaxed_in": "r²SCAN", "starting_structure": "a measured one from the Crystallography Open Database"}, "values": {"filled_shells": {"Ba 5p": {"electrons_per_atom": 5.9, "centre_eV": -8.16, "lower_mark_eV": -8.3, "upper_mark_eV": -6.9}, "F 2p": {"electrons_per_atom": 5.8, "centre_eV": -1.03, "lower_mark_eV": -2.4, "upper_mark_eV": -0.2}}, "shares_within_0.3_eV_of_the_valence_band_top_percent": {"F 2p": 97, "Ba 5d": 1, "the rest": 2}, "shares_within_0.3_eV_of_the_conduction_band_bottom_percent": {"Ba 5d": 9, "F 2p": 2, "the rest": 89}, "shares_of_the_highest_filled_state_percent": {"F 2p": 99, "the rest": 1}, "shares_of_the_lowest_empty_state_percent": {"Ba 5d": 7, "F 2p": 1, "the rest": 92}}, "ground_state": {"method": "r²SCAN", "program": "our DFT code", "energy_above_hull_meV_per_atom": 4, "magnetic_order": "none"}, "notes_on_the_results": {"notes": ["The highest energy at which Ba 5p holds most of the states is −7.93 eV, and the next band begins 4.55 eV above that.", "The rest of the states lies in shells that aren't named, such as most elements' outer s, or in no orbital, as between the atoms. At the conduction-band bottom it is so large that the named shells are a poor description. Most metals' empty p shells aren't projected on, so their neighbours' counts and shares take in part of that weight."]}, "run_times": {"this_property": ["Our DFT code, r²SCAN single point with density of states, 2 runs (12 atoms, 245 k-points, 1,960-point k-mesh for the density of states): 37 s each on 16 vCPUs (Intel Xeon).", "Of these, the runs added for the analysis of the shells used 9.9 vCPU-minutes.", "Of these, the runs added for the analysis of the band edges used 9.9 vCPU-minutes."]}}